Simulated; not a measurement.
{"formula": "BaLaCuS3", "space_group": "Pnma", "property": "surface energy and band edges", "of": {"face": "(1 0 0)", "termination": "Ba, with S at 0.78 Å, LaS at 2.13 Å, Cu at 2.68 Å and S at 3.84 Å beneath it as cut"}, "method": {"name": "r²SCAN on a slab, with HSE06 for the band edges that are marked so", "program": "dft", "known_error": "In our tests on ten faces, ionisation energies were on average 0.4 eV off in HSE06 and 0.8 in r²SCAN, and up to 1.1 and 1.7 too low (MgO), and seven faces' affinities 0.3 and 0.4 eV off on average, and up to 0.9 and 1.2; the surface energy is untested."}, "notes": ["The band edges are the crystal's own, and leave out the face's states in the gap.", "The cut isn't flat, but goes round some atoms.", "The cut breaks 9.3 Ba–S (3.13 to 3.22 Å) and 3.1 La–S (2.84 Å) bonds per nm², for the two new faces together.", "The slab is bare and stoichiometric. A learned potential (PET-OMat) chose its cut and starting positions, from which r²SCAN relaxed it, with its middle held. A reconstruction may have been missed.", "The remaining notes are on the crystal's structure and ground state.", "A crystal with this formula and space group has been made, but this one began from another, predicted structure, and needn't have the same arrangement of atoms.", "r²SCAN puts Cu's and Ag's filled d levels too high, so such a compound's gap is typically 0.6 to 1.1 eV too narrow, and can close."], "caution": "Some of these results are doubtful; see the notes after them.", "values": {"surface_energy_J_per_m2": 0.78, "ionisation_energy_eV": 2.44, "electron_affinity_eV": 0.85, "ionisation_energy_hse06_eV": 2.89, "electron_affinity_hse06_eV": 0.69, "gap_at_face_eV": 1.31, "empty_surface_states_below_conduction_bottom_eV": 0.28, "tensile_surface_stress_averaged_over_directions_N_per_m": -0.1, "outer_atoms_move_out_from_slab_middle_A": {"Ba": -0.51}}, "structure": {"cell": {"a": 9.167, "b": 4.178, "c": 15.4}, "sites": [["Ba", "4c", 0.0727, 0.25, 0.1984], ["La", "4c", 0.3016, 0.25, 0.9535], ["Cu", "4c", 0.1349, 0.25, 0.6336], ["S", "4c", 0.192, 0.25, 0.7807], ["S", "4c", 0.3426, 0.25, 0.546], ["S", "4c", 0.492, 0.25, 0.1041]], "relaxed_in": "r²SCAN", "starting_structure": "a calculated one from the Open Quantum Materials Database", "slab": {"atoms": 72, "thickness_A": 27.5, "surface_cell": {"a": 4.18, "b": 15.4, "gamma": 90.0}}}, "ground_state": {"method": "r²SCAN", "program": "dft", "energy_above_hull_meV_per_atom": 26, "magnetic_order": "none"}, "notes_on_the_results": {"notes": ["The lowest of the face's empty states lies only 1.13 eV under the vacuum level, and so may reach well outside the face.", "Another cut of this face gives 0.8 J/m².", "The remaining notes are on the crystal's structure and ground state.", "The crystal lies 26 meV per atom above another structure of this formula, one from the Materials Project in space group Pnma too but with its atoms arranged differently."]}, "run_times": {"this_property": ["The learned potential PET-OMat, first guess at the structure, which DFT may not use (24 atoms): 8 s on 4 vCPUs (AMD EPYC).", "The learned potential PET-OMat, screening and relaxations of candidate slabs, 3 runs (at most 128 atoms): from 77 s (1 face) to 6.3 min (13 faces) on 16 vCPUs (AMD EPYC), summing to 9.4 min.", "r²SCAN relaxation in a fixed cell, 10 runs (cell with vacuum): from 13 s (24 atoms, 8 k-points, 4 steps) to 78 s (72 atoms, 12 k-points, 6 steps) on 16 vCPUs, summing to 8.9 min.", "r²SCAN single point, 11 runs (cell with vacuum): from 32 s (48 atoms, 10 k-points) to 95 s (72 atoms, 14 k-points) on 16 vCPUs, summing to 8.7 min.", "r²SCAN single point, 9 runs: from 22 s (24 atoms, 30 k-points) to 69 s (48 atoms, 3 k-points, cell with vacuum) on 4 vCPUs (Intel Xeon), summing to 6.1 min.", "r²SCAN single point with band energies, 5 runs (bands at 21 k-points, cell with vacuum): from 1.7 min to 4.2 min (both of those: 72 atoms, 10 k-points) on 16 vCPUs, summing to 12 min.", "r²SCAN single point with band energies, 2 runs (24 atoms, bands at 1 k-point): 21 s (20 k-points) and 25 s (24 k-points) on 4 vCPUs (Intel Xeon).", "HSE06 single point (24 atoms, 24 k-points): 69 s on 32 vCPUs (Intel Xeon).", "HSE06 single point, 5 runs (cell with vacuum): from 35 s (24 atoms, 6 k-points) to 3.3 min (48 atoms, 8 k-points) on 16 vCPUs, summing to 8.2 min.", "Together these used 14 vCPU-hours.", "These runs were for 5 cuts of its faces together."]}}